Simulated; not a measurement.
{"formula": "SrInSn", "space_group": "P6_3/mmc", "property": "surface energy and work function", "of": {"face": "(1 0 -1 4)", "termination": "In, with Sn at 0.23 Å, Sn at 0.61 Å, In at 0.84 Å and 4 Sr at 0.94 Å beneath it as cut"}, "method": {"name": "r²SCAN on a slab", "program": "dft", "known_error": "In our r²SCAN tests, work functions were 0.2 eV too low on average and up to 0.7 (37 faces of 16 crystals), and five elements' mean surface energies within 21% of measurement; compounds' are untested."}, "notes": ["The surface stress is rough: in our test on one face of a metal, it went from 0.8 to 1.9 N/m with the mesh and the thickness.", "The cut breaks 9.9 Sr–Sn (3.47 to 3.84 Å), 8.2 Sr–In (3.27 to 4.08 Å), 3.3 In–Sn (2.93 Å) and 1.6 In–In (3.45 Å) bonds per nm², for the two new faces together.", "The slab is bare and stoichiometric. A learned potential (PET-OMat) chose its cut and starting positions, from which r²SCAN relaxed it. A reconstruction may have been missed, and no other thickness was tried.", "The values leave out spin–orbit coupling."], "caution": "Some of these results are doubtful; see the notes after them.", "values": {"surface_energy_J_per_m2": 0.54, "work_function_eV": 3.78, "tensile_surface_stress_averaged_over_directions_N_per_m": 0.9, "outer_atoms_move_out_from_slab_middle_A": {"In": -0.48}}, "structure": {"cell": {"a": 4.815, "c": 18.874}, "sites": [["Sr", "2a", 0, 0, 0], ["Sr", "2b", 0, 0, 0.25], ["In", "4f", "1/3", "2/3", 0.1585], ["Sn", "4f", "1/3", "2/3", 0.6099]], "relaxed_in": "r²SCAN", "starting_structure": "a calculated one from the Open Quantum Materials Database", "slab": {"atoms": 48, "thickness_A": 12.5, "surface_cell": {"a": 4.81, "b": 25.19, "gamma": 90.0}}}, "ground_state": {"method": "r²SCAN", "program": "dft", "energy_above_hull_meV_per_atom": 0, "magnetic_order": "none"}, "notes_on_the_results": {"notes": ["Relaxing moves In atoms by up to 1.1 Å, so the values are of a face that has rearranged, and may no longer end as it was cut."]}, "run_times": {"this_property": ["The learned potential PET-OMat, first guess at the structure, which DFT may not use (12 atoms): 8 s on 4 vCPUs (AMD EPYC).", "The learned potential PET-OMat, screening and relaxations of candidate slabs, 3 runs (at most 112 atoms): from 23 s (1 face) to 4.7 min (14 faces) on 16 vCPUs (AMD EPYC), summing to 5.9 min.", "r²SCAN relaxation in a fixed cell, 4 runs (cell with vacuum): from 30 s (24 atoms, 40 k-points, 5 steps) to 2.3 min (36 atoms, 16 k-points, 7 steps) on 16 vCPUs, summing to 5.3 min.", "r²SCAN single point, 7 runs: from 29 s (12 atoms, 756 k-points) to 1.9 min (48 atoms, 36 k-points, cell with vacuum) on 16 vCPUs, summing to 7.4 min.", "Together these used 5.0 vCPU-hours.", "These runs were for 4 cuts of its faces together."]}}